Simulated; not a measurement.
{"formula": "La2O2(O2)", "space_group": "C2/m", "property": "elastic stiffness", "method": {"name": "r²SCAN, from the stresses under strains of about 1% with the atoms relaxed, at 0 K", "program": "dft", "known_error": "In our tests of r²SCAN on semiconductors and insulators without moments, the bulk modulus was typically 6% from the measured one (167 crystals), and the shear modulus 4%, mostly too high (57)."}, "notes": ["The constants are the independent ones, in Voigt's notation, with x along a and y in the plane of a and b.", "The first three moduli are a polycrystal's, as Hill's means of Reuss's and Voigt's bounds, and they give the sound speeds and the Debye temperature. The hydrostatic bulk modulus is a single crystal's, in the limit of zero pressure. The minimum conductivity is Cahill's estimate of what vibrations alone would carry in the same solid fully disordered, at high temperature, and isn't the crystal's.", "An elastically stable crystal can still have unstable vibrations.", "The remaining notes are on the crystal's structure and ground state.", "The gap in r²SCAN is typically 20 to 30% too narrow, by our tests."], "caution": "The crystal's structure or ground state is in some doubt; see the notes after the results.", "values": {"bulk_modulus_GPa": 127, "shear_modulus_GPa": 50.9, "young_modulus_GPa": 135, "poisson_ratio": 0.32, "elastically_stable": true, "elastic_constants_GPa": {"C11": 152, "C12": 109, "C13": 84.8, "C22": 197, "C23": 116, "C33": 206, "C44": 69.3, "C55": 63.7, "C66": 55.1, "C15": 12.5, "C25": -0.3, "C35": 21.7, "C46": 11.3}, "density_g_per_cm3": 6.23, "hydrostatic_bulk_modulus_GPa": 123, "bulk_modulus_bounds_GPa": [123, 131], "shear_modulus_bounds_GPa": [47.8, 54.0], "universal_anisotropy_index": 0.71, "bulk_over_shear_modulus": 2.49, "young_moduli_along_x_y_z_GPa": [86.8, 95.8, 128], "linear_compressibilities_along_x_y_z_per_TPa": [4.53, 1.05, 2.58], "longitudinal_sound_speed_km_per_s": 5.59, "transverse_sound_speed_km_per_s": 2.86, "mean_sound_speed_km_per_s": 3.2, "debye_temperature_K": 385, "minimum_lattice_thermal_conductivity_W_per_m_K": 1.0}, "structure": {"cell": {"a": 6.339, "b": 4.373, "c": 6.587, "beta": 93.94}, "sites": [["La", "4i", 0.1978, 0, 0.7335], ["O", "4g", 0, 0.3312, 0], ["O", "4i", 0.1787, 0, 0.3673]], "relaxed_in": "r²SCAN", "starting_structure": "a calculated one from the Alexandria database"}, "ground_state": {"method": "r²SCAN", "program": "dft", "energy_above_hull_meV_per_atom": 37, "magnetic_order": "none"}, "notes_on_the_results": {"notes": ["The remaining notes are on the crystal's structure and ground state.", "The crystal lies 37 meV per atom above another structure of this formula, one built by analogy with a form of NdO₂, in space group C2/m too but with its atoms arranged differently."]}, "run_times": {"this_property": ["r²SCAN relaxation in a fixed cell for the elastic constants, 5 runs (6 atoms, 243 k-points): from 9 s (1 step) to 24 s (6 steps) on 4 vCPUs (AMD EPYC), summing to 91 s.", "r²SCAN relaxation in a fixed cell for the elastic constants, 4 runs (6 atoms, 243 k-points): from 10 s (5 steps) to 13 s (6 steps) on 16 vCPUs (AMD EPYC), summing to 45 s.", "Together these used 18 vCPU-minutes."]}}